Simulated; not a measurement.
{"step": "CHCH(C)O* → CHCHO* + C*", "face": "Rh(211)", "about": "Part of a network of reactions for the thermal atomic layer deposition of Rh on itself. The slab was cut from the crystal at rev-vdW-DF2's lattice (a = 3.811 Å), and is 8.4 Å thick, with its lowest 50% of atoms held. It has (111) terraces three atoms wide, between (100) steps. In rev-vdW-DF2's tests of this slab with Cl, CO and an adatom, a finer k-mesh than the energies' moved an energy of adsorption by up to 0.02 eV (1.3%), a wider cell (where the site was the same) by 0.006 eV (0.4%), and more held layers by 0.03 eV (1.7%), where the percentages are of those energies' mean size. The clean slab has no moment in rev-vdW-DF2, but r²SCAN+rVV10 has a magnetic state that is 2 meV an atom lower, which isn't used.", "method": "Plane-wave PAW DFT in our DFT code. rev-vdW-DF2 made the structures and vibrations, from starts that learned potentials proposed, and r²SCAN+rVV10, optB88-vdW and RPBE are single points on those structures. optB88-vdW is close kin to rev-vdW-DF2, so their agreement shows little, and RPBE has no dispersion, so it binds large fragments too weakly. A star marks what is adsorbed. Each fragment is alone in its cell on a clean face, where a film that grows is crowded and rough. Energies are electronic, with no zero-point energy unless they say so. The slab is Rh72, with its lowest 36 atoms held, in a cell of 1.07 nm² by 25 Å, with a dipole correction. Its k-mesh is 2×2 shifted for structures and 3×3 for energies, which are extrapolated from a Gaussian smearing of 0.2 eV. Each energy had a search for lower electronic states. rev-vdW-DF2's also tested for a magnet, and the other methods have spin only where it found one. Wavenumbers are with the slab held still, so by the reduced mass the stretch of a bond to one of its atoms is too low, by up to about half where that atom is much the lighter. Reactants and products are each at their lowest found, and apart, from runs that aren't among those timed here. Atoms count as bonded within 1.22 times the sum of their covalent radii plus 0.1 Å, and hollows of different stacking aren't told apart.", "search": "The learned potential PET-MAD began 18 scans and 40 guesses with the bonds half made, and refined the lowest, which it also tried at 24 other places. Another learned potential climbed from 32 copies of the lowest tops. DFT tried 2 of the lowest paths, and a lower one may exist. Moves between sites and conformers are taken to be faster than the step. One calculator jumped between all these structures, which is the likely cause of any warning on its trajectory's energy.", "known_errors": ["Against 15 barriers of small molecules on Ru, Rh, Ir and NiAl, derived from measurements (three are those of functionals that match molecular beams, one of them RPBE), the mean absolute error was 0.41 eV (46% of the mean size) in rev-vdW-DF2, 0.50 (55%) in r²SCAN+rVV10, 0.35 (39%) in optB88-vdW and 0.16 (18%) in RPBE. On average rev-vdW-DF2 put the 7 from the gas 0.56 eV (77%) too low, the 5 splittings on the surface 0.29 eV (31%) too low and the 3 recombinations 0.28 eV (22%) too high. In rev-vdW-DF2, 29 differences between them of over 0.2 eV (0.87 on average) were 58% off, and 86% had the right sign. So rev-vdW-DF2 missed our pass mark (0.2 eV and 25%, with differences under 50% off and 85% right in sign). RPBE met it. Trends between faces are barely tested. No measured case had a halogen, a precursor or a large ligand, or was on Mo or a silicide.", "A random 162 steps were searched again on PET-MAD alone, about three times as hard and from another seed. In rev-vdW-DF2 its top was over 0.1 eV lower (about 14% of a typical barrier) in 24, and that much higher in 11. Only 10 of the lower ones were converged saddles that lead to the products, and those were at most 0.5 eV lower.", "As a test of the program alone, VASP made r²SCAN+rVV10 single points on the same structures for 1099 steps of smaller fragments without spin. Its barriers differed from our DFT code's by a mean 0.004 eV (0.6% of their mean size), and by at most 0.03."], "outcome": "The top is a saddle that was converged on DFT's forces, with a negative curvature along its mode. DFT relaxations from its two sides gave the structures before and after it. Those could stop at 0.05 eV/Å, so either may be a shelf and no true minimum.", "top_above_the_reactants_eV": {"rev-vdW-DF2": 0.43, "r²SCAN+rVV10": 0.41, "optB88-vdW": 0.41, "RPBE": 0.42, "range": "0.02 eV, 5% of their mean size (0.02 eV without RPBE)"}, "reaction_energy_eV": {"rev-vdW-DF2": -0.89, "r²SCAN+rVV10": -0.99, "optB88-vdW": -0.89, "RPBE": -1.12, "range": "0.23 eV, 24% of their mean size (0.10 eV without RPBE)", "signs": "agree"}, "rates": {"about": "By transition-state theory, at kT/h over the highest in free energy of the top and the two sides, with no tunnelling, diffusion or count of equivalent paths. Where two fragments meet, a constant is per site, and is to be multiplied by both coverages. The adsorbate's atoms vibrate harmonically on a rigid slab, with imaginary modes and those under 50 cm⁻¹ raised to that, which understates the entropy of what is loosely bound.", "°C": [200, 300, 400], "forward": {"rev-vdW-DF2_zero_point_change_to_the_top_eV": -0.04, "rev-vdW-DF2_prefactor_over_the_top_at_300_°C_per_s": "1.1e+13", "log10_rate_constant_per_s": {"rev-vdW-DF2": [8.9, 9.7, 10.2], "r²SCAN+rVV10": [9.1, 9.9, 10.4], "optB88-vdW": [9.1, 9.8, 10.4], "RPBE": [9.0, 9.8, 10.3], "range": [0.2, 0.2, 0.2], "range_without_RPBE": [0.2, 0.2, 0.2]}}, "backward": {"rev-vdW-DF2_zero_point_change_to_the_top_eV": -0.02, "rev-vdW-DF2_prefactor_over_the_top_at_300_°C_per_s": "1.6e+12", "log10_rate_constant_per_s": {"rev-vdW-DF2": [-1.6, 0.8, 2.5], "r²SCAN+rVV10": [-2.4, 0.1, 1.9], "optB88-vdW": [-1.5, 0.9, 2.6], "RPBE": [-3.9, -1.1, 0.9], "range": [2.4, 2.0, 1.7], "range_without_RPBE": [0.9, 0.8, 0.7]}}}, "in_rev-vdW-DF2": {"apart": {"CHCH(C)O*": "C to 3 Rh; C to 2 Rh; O to 1 Rh", "CHCHO*": "C to 2 Rh; O to 1 Rh", "C*": "C to 5 Rh"}, "along_the_path": {"before": {"eV_against_the_top_on_the_structures_mesh": -0.42, "parting_C1–C2_Å": 1.54, "bonded": "C to 3 Rh; C to 2 Rh; O to 1 Rh"}, "top": {"eV_against_the_top_on_the_structures_mesh": 0.0, "parting_C1–C2_Å": 2.07, "bonded": "C to 3 Rh; C to 2 Rh; O to 1 Rh"}, "after": {"eV_against_the_top_on_the_structures_mesh": -0.33, "parting_C1–C2_Å": 2.96, "bonded": "C to 3 Rh; C to 2 Rh; O to 1 Rh"}}, "at_the_top": {"bonds_to_the_slab_Å": {"C1–Rh(s)": [1.91, 1.94, 1.95], "C4–Rh(s)": [2.05, 2.06], "O6–Rh(s)": [2.01]}, "own_bonds_Å": {"C2–H3": 1.1, "C2–C4": 1.5, "C4–H5": 1.11, "C2–O6": 1.3}, "bader_charge_e": -0.8, "bader_charges_e": {"C1": -0.4, "C2": 0.73, "H3": 0.07, "C4": -0.24, "H5": 0.04, "O6": -1.01}, "work_function_eV": {"clean": 5.15, "with_it": 5.05}, "d_band_centre_of_the_bonded_atoms_when_clean_eV": -1.78, "largest_move_of_a_slab_atom_Å": 0.15, "wavenumbers_cm-1": "358i 186 231 351 380 430 468 495 552 624 712 898 943 1101 1241 1304 2901 2942", "structure_Å": "C1 0.00 0.00 0.13; C2 -1.54 -0.34 1.46; H3 -1.11 0.23 2.31; C4 -2.70 0.28 0.76; H5 -3.09 1.14 1.34; O6 -1.49 -1.64 1.62; Rh(s) -0.67 -0.99 -1.41; Rh(s) 1.80 -0.12 -0.59; Rh(s) -0.31 1.72 -0.64; Rh(s) -2.73 0.77 -1.24; Rh(s) -4.15 -0.98 0.02; Rh(s) -2.07 -2.73 0.05"}}, "run_times": ["a search for a fragment's poses with the learned potential PET-MAD (78 atoms): 548 s on 16 vCPUs (AMD EPYC).", "a search for a step's saddles with the learned potential PET-MAD (78 atoms): 609 s on 16 vCPUs (AMD EPYC).", "rev-vdW-DF2 search for a saddle and its ends in our DFT code, with the learned potential PET-MAD choosing the steps (78 atoms): 553 s on 16 vCPUs (AMD EPYC).", "rev-vdW-DF2 relaxation of a slab in our DFT code (72 atoms): 34 s on 16 vCPUs (AMD EPYC).", "rev-vdW-DF2 single point on a slab in our DFT code, with a search for lower electronic states, 3 runs (72 to 78 atoms): 25 to 1,958 s each on 16 vCPUs (AMD EPYC, Intel Xeon).", "r²SCAN+rVV10 single point on a slab in our DFT code, with a search for lower electronic states, 2 runs (72 to 78 atoms): 122 to 268 s each on 16 vCPUs (AMD EPYC, Intel Xeon).", "optB88-vdW single point on a slab in our DFT code, with a search for lower electronic states, 2 runs (72 to 78 atoms): 38 to 59 s each on 16 vCPUs (AMD EPYC).", "RPBE single point on a slab in our DFT code, with a search for lower electronic states, 2 runs (72 to 78 atoms): 29 to 143 s each on 16 vCPUs (AMD EPYC, Intel Xeon).", "searches for saddles and their ends with a learned potential, and not DFT (78 atoms): 17 s on one shared H100.", "rev-vdW-DF2 force constants of an adsorbate by finite differences in our DFT code (78 atoms): 619 s on 16 vCPUs (AMD EPYC)."]}